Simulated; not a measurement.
{"property": "adsorption energy beyond DFT", "adsorbate": "ZnEt2", "adsorbate_name": "diethylzinc", "adsorbate_formula": "C4H10Zn", "surface": "bare cubic TaN(100), distorted", "series": ["Adsorption of ZnEt2 on the bare (100) faces of cubic nitrides and carbides, changing the compound"], "definition": "The energy of the slab with one adsorbate, less those of the relaxed clean slab and the free adsorbate, so that a negative one means binding. It has no zero-point, thermal or spin–orbit term.", "slab": "The slab was cut from the bulk crystal, with 3 atomic layers. The lowest is held at the bulk's places. The best arrangements from annealing with the learned potential PET-MAD-S were at most 0.01 eV lower in DFT. Its cell has 48 Ta and 48 N, and one adsorbate on one side, which is 0.65 per nm².", "structures": "A value beyond DFT is from single points on r²SCAN+rVV10's lattice and structures, and not at its own minimum. The structure with the adsorbate is the lowest found in which it stays whole, from poses that learned potentials proposed. Its Zn is bonded to 1 N and 2 Ta of the surface; 2 of its C are each bonded to 1 Ta of the surface.", "methods": {"RPA": "Exact exchange and the RPA's correlation on PBEsol's orbitals, with PAW, cutoffs of 570 eV for the orbitals and 200 eV for the response, and the DFT code's own corrections for that cutoff and for the mesh. It takes the whole slab, without spin, in a cell 22 Å high, with a shifted 2×2 mesh, and the free adsorbate in a box. The slab has Fermi–Dirac smearing of 0.1 eV.", "the functionals": "Plane-wave PAW DFT, with a dipole correction and Gaussian smearing of 0.2 eV, extrapolated to none. r²SCAN+rVV10 relaxed the slabs at a cutoff of 570 eV with a Γ-centred 3×3 mesh. rev-vdW-DF2 and vdW-DF2 each relaxed the lowest structure and its references again, with no search of its own (so a looser form may be lower in it) and with the slab scaled to its own lattice, at 510 eV (570 for vdW-DF2). The free adsorbate is in a box, at Γ with 0.01 eV of smearing, relaxed from a conformer that the learned potential OrbMol chose. The DFT code's cutoffs are the middle of a smooth edge, and its single points have its search for lower electronic states. The slab's runs have no spin."}, "known_errors": {"beyond DFT": "This sort of face and adsorbate is unchecked against measurements. In tests of convergence alone, a finer mesh or a higher response cutoff moved the RPA by 0.01 eV (1%) on average.", "the functionals": "Against 5 measured energies of small molecules on RuO₂, IrO₂ and TiN, r²SCAN+rVV10 failed our check. It missed them by 0.47 eV on average (41% of their mean), mostly binding too strongly. The other methods' errors in the energies were 31% in rev-vdW-DF2, 17% in vdW-DF2 and 36% in RPBE. None of those adsorbates had Zn. Against the RPA on its own structures, on Cu, Ru, Mo and TiN, r²SCAN+rVV10 bound molecules more strongly by 0.42 eV on average (44%, in 38 cases), and atoms and radicals by 0.45 eV (12%, in 17). rev-vdW-DF2 did so by 21% and 13%. In 70 random cases, two searches that were at least as thorough as this one differed by over 0.05 eV in five (by up to 1.2 eV, or about 50%), and in a sixth only one of them found a minimum with the molecule whole. So a lower structure is missed in a few per cent or more. In 25 cases, 1.3 to 2 times the area moved the energy by 0.02 eV on average (1%), and 0.19 at most. On ten metallic faces two more held layers moved CO's and O's energies by 0.06 eV on average (2%), and by 0.13 at most. "}, "notes": ["Real cubic TaN has vacancies. This perfect, thin slab distorts, which lifts one top N in four and lowers the energy by about 0.17 eV for each top Ta. That pattern is this cell's, not a measured one, and an adsorbate can change it.", "The energies here count from a higher, metastable form."], "adsorption_energy_eV": {"RPA": -1.0, "r²SCAN+rVV10": -1.51, "rev-vdW-DF2": -1.05, "vdW-DF2": -0.6}, "agreement": "All the methods agree on the sign.", "structure": {"about": "In Å, from the slab's nearest atom, with z along the outward normal.", "cell_ang": [[12.409, 0.0, 0.0], [0.0, 12.409, 0.0], [0.0, 0.0, 29.0]], "adsorbate": ["Zn -1.37 0.01 1.56", "C -3.37 1.97 2.41", "C -1.92 1.88 1.95", "H -3.54 1.40 3.33", "H -3.69 3.00 2.59", "H -4.07 1.55 1.67", "H -1.23 2.09 2.78", "H -1.69 2.71 1.27", "C -3.48 -1.85 2.34", "C -2.00 -1.83 1.95", "H -4.12 -1.37 1.58", "H -3.87 -2.86 2.49", "H -3.66 -1.29 3.26", "H -1.37 -2.07 2.82", "H -1.78 -2.68 1.29"], "nearest_atoms_of_the_slab": ["N 0.00 0.00 0.00", "Ta -1.52 1.50 -0.81", "Ta -1.53 -1.49 -0.81", "N -0.03 3.12 -0.56", "N -3.17 -3.11 -0.76", "N -3.17 3.11 -0.76", "Ta -4.87 -1.63 -0.86", "N -0.04 -3.12 -0.55", "Ta -4.87 1.63 -0.86", "N -3.25 0.00 -0.73", "Ta -1.51 4.76 -0.86", "Ta -1.51 -4.75 -0.86", "N -6.27 3.11 -0.17", "N -6.27 -3.11 -0.17", "N -6.34 0.00 -0.54", "Ta 1.34 1.43 -0.83", "Ta 1.34 -1.43 -0.83", "Ta -4.86 -4.58 -0.86"]}, "run_times": ["the RPA on PBEsol's orbitals, in the DFT code, 2 runs (96 to 111 atoms): 453 to 456 s each on one H200.", "the RPA on PBEsol's orbitals, for the free adsorbate, in the DFT code (15 atoms): 88 s on one H200."]}